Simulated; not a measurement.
{"formula": "LaPt2In7", "space_group": "I4/mmm", "property": "optical response and colour of a metal", "method": {"name": "r²SCAN", "program": "dft", "known_error": "In our tests on 21 metals, its reflectance near 633 nm missed the measured one by 4 percentage points in the median, but by 19 to 28 in copper, TiN and AuAl₂, and in an earlier test by 38 in VN."}, "notes": ["The spectrum is that of independent particles, without local fields or spin–orbit coupling. The free electrons' damping isn't calculated, but taken as 0.1 eV. The transitions between bands are smeared by 0.1 eV, and their lifetimes, which would smooth peaks and dips, are left out.", "A reflectance is a flat surface's at normal incidence, and the colour is that of its mirror reflection in daylight. They and ε are means over polarisations. The film is free-standing and has that mean ε, and the sunlight is AM1.5G. The sphere is far smaller than the wavelength, and a value for a range is a mean over photon energy.", "r²SCAN misplaces the f levels of La, so the transitions from or to them are unreliable.", "The lowest plasmon is taken as the first energy at which ε₁ rises through zero with an ε₂ under 2, or under 5 if that zero is sharp. The strongest peak of energy loss can lie far higher. Over 8 eV ε₁ often grazes zero, so the plasmon can be many eV wide, and another zero could have counted. Its energy hasn't been tested against measurement."], "structure": {"cell": {"a": 4.661, "c": 21.851}, "sites": [["La", "2a", 0, 0, 0], ["Pt", "4e", 0, 0, 0.175], ["In", "2b", 0, 0, 0.5], ["In", "4d", 0, 0.5, 0.25], ["In", "8g", 0, 0.5, 0.1089]], "relaxed_in": "r²SCAN", "starting_structure": "a guess, made by putting other elements into another crystal's structure, and relaxing or resizing it with learned potentials"}, "values": {"unscreened_plasma_energy_of_free_electrons_eV": 5.11, "least_unscreened_plasma_energy_over_polarisations_eV": 4.01, "polarisation_of_plasmon_and_onset": "across c", "lowest_plasmon_eV": 12.13, "interband_onset_eV": null, "reflectance_percent": {"450 nm": 55, "550 nm": 59, "633 nm": 65, "650 nm": 66}, "permittivity_at_633_nm": {"ε1": -9.6, "ε2": 19}, "interband_ε2": {"0.5 eV": 54, "0.75 eV": 38, "1 eV": 35, "1.25 eV": 33, "1.5 eV": 30, "2 eV": 18, "3 eV": 11, "5 eV": 6.7}, "plasmonic_quality_−ε1/ε2_at_633_nm": 0.5, "colour_CIELAB": {"L*": 82, "a*": 3, "b*": 4, "C*": 5}, "sunlight_absorbed_by_an_opaque_piece_percent": 35, "daylight_through_a_10_nm_film_percent": 25, "width_of_hyperbolic_range_eV": 0.0, "absorption_of_a_small_sphere_in_water_um2_per_um3": {"400 to 700 nm": 17, "700 to 1350 nm": 4.4}, "mean_interband_ε2_from_800_to_2500_nm": 37}, "ground_state": {"method": "r²SCAN", "program": "dft", "energy_above_hull_meV_per_atom": 0, "magnetic_order": "none"}, "notes_on_the_results": {"notes": ["The free electrons' plasma energy is 5.11 eV (5.6 across c and 4.0 along c). The plasmon is given for light polarised across c, where the crystal conducts best. With the transitions between bands, the lowest plasmon lies at 12.13 eV, where that polarisation's ε₁ rises through zero and ε₂, with the free electrons' part, is 0.64.", "For light polarised across c, the ε₂ of the transitions between bands is already over 1 at 0.3 eV, the lowest energy that is looked at, so no onset is given. A clear window, in which it stays under 1 just above the plasmon, is looked for only where the plasmon lies under 5 eV.", "At 633 nm, depending on the polarisation, it reflects 67% across c and 63% along c, a contrast of 4 points.", "The absorption of a small sphere of it in water has no strong, clear peak between 0.5 and 5 eV, but rises to 80 μm² per μm³ by 5 eV. The sphere's plasmon needs ε₁ near −3.5 and a small ε₂."]}, "run_times": {"this_property": ["r²SCAN single point with independent-particle optics (10 atoms, 256 k-points, 89 empty bands, k·p interpolation between the k-points): 22 min on 4 vCPUs (AMD EPYC)."]}}